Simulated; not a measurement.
{"formula": "Cs2PaU3O12", "space_group": "R-3m", "property": "relaxed structure and formation energy", "method": {"name": "r²SCAN", "program": "dft", "known_error": "On compounds of Pa to Cm in our tests, with or without rVV10, it missed over 50 measured formation enthalpies by 0.07 to 0.08 eV per atom and 147 volumes by 2.2% on average. Its competing phases and elements may have used any of our builds. Put on one zero, their energies agreed within 0.13 meV per atom in nine of ten, but about one magnetic run in fifty ended in another state."}, "notes": ["A learned potential took the relaxation's first steps, and DFT finished it. No distortion of lower symmetry was looked for, except any that an order of spins or orbitals brings, so the crystal may be unstable against one.", "The values with spin–orbit coupling rest on a further run, with no atom moved and the spins started along c. All the others leave it out. With Pa to Cm we haven't tested the coupling's effect on the formation energy against measurement, and it can differ much between functionals and between programs.", "The hull is built from a list of measured and predicted phases of these elements, in the same method. Most of those were relaxed by a learned potential and then loosely by DFT, which in a few left the potential's cell as it was.", "In our tests the cohesive energies of Th to Cm missed by up to 1 eV per atom.", "The states at the Fermi level are averaged over about 0.1 eV.", "A label such as O1 counts that element's sites, in the structure's order.", "The formation energy is relative to bcc Cs, tetragonal Pa, α-U and O₂ molecules.", "Our list of phases has no other structure of this formula, so none was compared.", "Few compounds of Pa have been made, so a missing competing phase is likelier than usual.", "Protactinium and uranium have no stable isotopes, so this crystal is radioactive.", "r²SCAN can give a metal moments that are too large, or that the real one lacks, and can choose the wrong order."], "caution": "Some of these results are doubtful; see the notes after them.", "structure": {"cell": {"a": 7.938, "c": 19.436}, "sites": [["Cs", "6c", 0, 0, 0.3764], ["Pa", "3a", 0, 0, 0], ["U", "9d", 0.5, 0, 0.5], ["O", "18h", 0.1268, 0.8732, 0.1866], ["O", "18h", 0.1303, 0.8697, 0.9369]], "relaxed_in": "r²SCAN", "before_relaxation": {"source": "a calculated one from the Alexandria database", "space_group": "R-3m", "cell": {"a": 7.991, "c": 19.568}, "sites": [["Cs", "6c", 0, 0, 0.376], ["Pa", "3a", 0, 0, 0], ["U", "9d", 0.5, 0, 0.5], ["O", "18h", 0.1265, 0.8735, 0.1865], ["O", "18h", 0.1299, 0.8701, 0.9368]]}}, "values": {"formation_energy_eV_per_atom": -3.291, "energy_above_hull_meV_per_atom": 10, "cohesive_energy_eV_per_atom": 6.53, "band_gap_eV": 0.0, "states_at_fermi_level_per_eV_per_atom": 0.6, "unenhanced_sommerfeld_coefficient_mJ_per_K2_per_mol_of_atoms": 1.41, "density_g_per_cm3": 6.59, "volume_Å3_per_atom": 19.64, "magnetic_order": "ferromagnetic", "kind_of_order_is_decided_in_this_method": false, "net_moment_μB_per_formula_unit": 1.0, "formation_energy_with_spin_orbit_eV_per_atom": -3.34, "band_gap_with_spin_orbit_eV": 0.0, "states_at_fermi_level_with_spin_orbit_per_eV_per_atom": 0.51, "dimensions_of_bonding": 3, "is_polar": false, "nearest_neighbours_Å": {"U–O": 2.07, "Pa–O": 2.17, "Cs–O": 3.47}, "neighbours": {"Cs": "18 O (6 at 3.47 to 3.48 and 12 at 3.98 to 4.08 Å)", "Pa": "6 O at 2.17 Å [PaO₆ octahedron]", "U": "6 O (2 at 2.07 and 4 at 2.11 Å) [UO₆ octahedron]", "O1": "2 U at 2.11 Å (140° apart) and 3 Cs (1 at 3.48, 1 at 3.98 and 1 at 4.08 Å)", "O2": "1 U at 2.07 Å, 1 Pa at 2.17 Å and 3 Cs (1 at 3.47 and 2 at 4.02 Å)"}, "shortest_distances_of_other_pairs_Å": {"Pa–U": 3.97, "U–U": 3.97}, "lowest_mixture_of_other_formulas": [{"formula": "CsU2O6", "space_group": "R-3", "share_of_atoms": 0.5, "formation_energy_eV_per_atom": -3.25, "structure_is_from": "the Materials Project"}, {"formula": "Cs2U2O7", "space_group": "Imma", "share_of_atoms": 0.306, "formation_energy_eV_per_atom": -3.038, "structure_is_by_analogy": true}, {"formula": "Pa2O5", "space_group": "R-3m", "share_of_atoms": 0.194, "formation_energy_eV_per_atom": -3.848, "structure_is_from": "our own calculations"}], "energy_above_that_mixture_meV_per_atom": 10}, "notes_on_the_results": {"notes": ["Through its 6 O, Pa shares corners with 6 U. Through its 6 O, U shares corners with 2 Pa and 4 U (U–O–U 140°). That count leaves out Cs.", "The relaxed crystal is itself among the listed phases, one from Alexandria.", "The magnetic order is undecided, since the lowest states are too close to rank with confidence.", "Any gap is under 0.05 eV. Its Fermi level lies less than 0.1 eV above a gap of about 1.9 eV, with 1 electron between them for every 18 atoms, and about 0.1 eV below a gap of about 0.7 eV, with 2 holes between them for every 18 atoms. r²SCAN puts the filled 5f levels of protactinium and uranium too high and the empty ones too low, which can close a gap, and then makes its magnetic order unreliable. Such salts are usually insulators, so the real crystal may well have a gap.", "With spin–orbit coupling any gap is at most 0.03 eV."]}, "run_times": {"relaxation_and_ground_state": ["The learned potential PET-OMat, first guess at the structure, which DFT may not use (18 atoms): 9 s on 4 vCPUs (AMD EPYC).", "r²SCAN single point, 2 runs (18 atoms): 21 s (108 k-points, light settings) and 34 s (3×3×3 k-mesh, spin-polarised) on 4 vCPUs (Intel Xeon).", "r²SCAN single point, 11 runs (spin-polarised): from 6 s (18 atoms, 108 k-points, light settings) to 2.0 min (36 atoms, 200 k-points) on 16 vCPUs, summing to 7.4 min.", "r²SCAN relaxation (18 atoms, 5×5×5 k-mesh, spin-polarised, 5 steps): 2.5 min on 16 vCPUs (Intel Xeon).", "r²SCAN single point with band energies, 2 runs (18 atoms, 400 k-points, spin-polarised): 19 s (bands at 17 k-points) and 57 s (bands at 92 k-points) on 16 vCPUs.", "r²SCAN single point with density of states (18 atoms, 4×4×4 k-mesh, 8×8×8 k-mesh for the density of states, spin-polarised): 53 s on 16 vCPUs (Intel Xeon).", "r²SCAN+SOC single point with density of states (18 atoms, 4×4×4 k-mesh, 8×8×8 k-mesh for the density of states): 5.3 min on 16 vCPUs (Intel Xeon).", "r²SCAN+SOC single point with band energies (18 atoms, 4×4×4 k-mesh, bands at 13 k-points): 66 s on 16 vCPUs (Intel Xeon).", "Together these used 5.0 vCPU-hours."]}}